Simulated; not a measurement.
{"material": "amorphous As₄₂Te₃₉Se₁₉", "nominal_atomic_percent": {"As": 42.0, "Se": 19.0, "Te": 39.0}, "how_its_cells_were_made": "A learned potential (a NEP) cooled 6 melts of about 100 atoms (starting temperature 1200 K) at 0.7 K/ps, under 0.3 GPa, and another, PET-MAD, annealed them. VASP, in r²SCAN+rVV10 without spin, then relaxed each glass's atoms and volume at 0 K. The melts were cooled under a load, which was chosen to bring six trial glasses near their measured densities. So fast a quench leaves more disorder than a real glass has, and the composition may really crystallise or unmix.", "cells": 6, "density": {"method": "The volume that VASP's r²SCAN+rVV10 gave after the learned potential's quench.", "known_error": "It was about 4% under the measured density in 32 chalcogenide glasses and films.", "g_per_cm3": 5.14}, "thermal_conductivity": {"method": "Calculated by the harmonic theory of Allen and Feldman, in r²SCAN+rVV10 without spin, by our plane-wave PAW DFT code. That relaxed each cell's atoms again at its volume, to 0.003 eV/Å, and found its force constants by perturbation theory, at 300 eV and Γ. They were interpolated to 4×4×4 wavevectors, with the long-ranged forces of the Born charges. Those forces are left out in cells 2, 5 and 6, where the filled and empty levels at that k-point, which may be a defect's, lie within 0.5 eV, and the levels there are smeared by 0.05 eV. A mode's diffusivity sums its couplings to the others by the heat flux, and we gave that sum's delta function a Gaussian's standard deviation of 0.32 to 0.33 meV, which is four spacings of the lower half of the modes. The modes have Bose–Einstein statistics, and the structure is frozen at every temperature. Anharmonicity, the long free paths of sound waves, any electrons' heat and a film's interfaces are left out.", "known_error": "It usually reads low, and it failed its check on changes. For about 35 chalcogenide glasses and films at room temperature, it gave a median of about 0.75 of the measured value, and 0.6 to 1.15 for eight in ten. Most bulk selenides read about 0.7, as did Ge₂Sb₂Te₅, the best-measured film, while one laboratory's films and two Te-rich glasses mostly read high. It followed the changes among bulk Ge–Ga–Se glasses, but among like tellurides it did worse than assuming none. Other temperatures are unchecked, and many such glasses soften or crystallise below 600 K.", "numerical_tests": "In tests on about ten chalcogenide cells, another k-point moved the value at 300 K by up to 4%, and the recommended 500 eV by about 1% at most. Leaving out the Born charges' forces lowered it by 2 to 6%. VASP's force constants, with our own sum, gave 7% more in one cell. Twice the atoms moved GeSe₂'s by −1 ± 3%.", "cautions": ["Some of these results are doubtful; see the notes after them."], "at_300_k_w_per_m_k": 0.134, "its_standard_error_over_the_cells": 0.003, "by_cell_at_300_k_w_per_m_k": {"1": 0.132, "2": 0.149, "3": 0.127, "4": 0.125, "5": 0.137, "6": 0.135}, "thermal_diffusivity_at_300_k_mm2_per_s": 0.105, "by_temperature_w_per_m_k": {"100 K": 0.126, "150 K": 0.131, "200 K": 0.133, "250 K": 0.134, "300 K": 0.134, "400 K": 0.135, "500 K": 0.135, "600 K": 0.135}, "notes_on_the_results": {"cautions": ["In cells 1 and 5, some interpolated modes away from Γ are imaginary, and are left out."]}}, "minimum_thermal_conductivity": {"method": "Cahill and Pohl's formula, for comparison, with the speeds of sound from Voigt's averages of VASP's r²SCAN+rVV10 elastic constants. For those a learned potential proposed how the ions follow a strain.", "known_error": "It reads high. For about 35 chalcogenides, the value at 300 K was a median 1.3 times the measured one, and 1.1 to 2.1 for eight in ten. Such cells' Young's moduli average about 14% under the measured ones, so the speeds are probably a little low.", "longitudinal_and_transverse_speeds_km_per_s": [2.22, 1.18], "at_300_k_w_per_m_k": 0.25, "at_high_temperature_w_per_m_k": 0.26}, "thermodynamics": {"method": "Our harmonic sums over the same r²SCAN+rVV10 modes of our DFT code, at constant volume.", "known_error": "They weren't checked against measurements. They leave out anharmonicity, expansion, the glass transition and the configurational entropy.", "heat_capacity_j_per_g_k": {"100 K": 0.196, "150 K": 0.225, "200 K": 0.239, "250 K": 0.246, "300 K": 0.249, "400 K": 0.254, "500 K": 0.256, "600 K": 0.257}, "vibrational_entropy_at_300_k_j_per_k_and_mole_of_atoms": 45.1, "zero_point_energy_mev_per_atom": 22.5}, "vibrations": {"method": "Our sums over the same harmonic r²SCAN+rVV10 modes and Allen–Feldman diffusivities of our DFT code, with the cells pooled. A participation ratio is 1 where all atoms share a mode's energy equally.", "known_error": "They weren't checked against measurements. In four cells of various glasses, VASP's wavenumbers agreed within about 5 cm⁻¹ (root mean square). So small a cell describes the lowest band poorly, and overstates a localised mode's participation ratio.", "columns": ["per cent of the modes", "their mean diffusivity in mm²/s", "per cent of the conductivity at 300 K", "their mean participation ratio at Γ", "per cent of the infrared intensity at Γ, by the Born charges of cells 1, 3 and 4"], "by_wavenumber_per_cm": {"0 to 20": [3.5, 0.423, 14.5, 0.36, 1.0], "20 to 40": [10.7, 0.262, 27.7, 0.43, 2.6], "40 to 60": [13.2, 0.183, 23.8, 0.44, 5.2], "60 to 80": [12.9, 0.128, 16.3, 0.43, 7.6], "80 to 100": [10.2, 0.083, 8.2, 0.36, 6.7], "100 to 120": [7.0, 0.048, 3.3, 0.26, 7.6], "120 to 140": [3.7, 0.021, 0.7, 0.13, 6.4], "140 to 160": [3.2, 0.017, 0.5, 0.08, 13.7], "160 to 180": [5.6, 0.016, 0.8, 0.09, 10.7], "180 to 200": [8.3, 0.02, 1.5, 0.12, 9.5], "200 to 220": [8.1, 0.019, 1.4, 0.14, 11.0], "220 to 240": [6.9, 0.012, 0.7, 0.1, 10.2], "240 to 260": [5.7, 0.009, 0.4, 0.08, 6.4], "260 to 280": [1.1, 0.002, 0.0, 0.04, 1.4], "280 to 300": [0.1, 0.0, 0.0, 0.02, 0.0]}}, "dielectric_response": {"method": "Perturbation theory in r²SCAN+rVV10 by our DFT code, on one shifted k-point, with the ions' part from the harmonic modes at Γ. One soft mode can dominate that part in a cell, so these are medians over cells 1, 3 and 4.", "known_error": "These weren't checked against measurements, and defect levels in a quenched cell's gap can inflate them. In 99 chalcogenide cells the electronic constant was a median 6% above that of a method in VASP, and the static one 9%. In cells 1, 3 and 4, the program warned that the k-points may be too few for this response.", "electronic_dielectric_constant": 15.1, "static_dielectric_constant": 23.6, "mean_born_charges_e": {"As": 1.08, "Se": -1.38, "Te": -0.45}}, "run_times": ["r²SCAN+rVV10 relaxation, perturbation theory with a field and Allen–Feldman sums in our DFT code, 3 runs (100 atoms): 1,216 to 1,321 s each on 16 vCPUs (AMD EPYC).", "r²SCAN+rVV10 relaxation, perturbation theory and Allen–Feldman sums in our DFT code, 3 runs (100 atoms): 1,010 to 1,322 s each on 16 vCPUs (AMD EPYC)."]}